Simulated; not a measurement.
{"formula": "Y(SH)2Cl", "space_group": "P2_1/m", "property": "electric field gradients and quadrupole couplings", "method": {"name": "r²SCAN+rVV10", "program": "dft", "known_error": "In our tests on 74 crystals, 83 quadrupole couplings of various elements lay typically 10% from the measured ones, and within 25% four times in five, though small ones can be far off."}, "notes": ["The gradients are for atoms at rest. Vzz is the tensor's principal value of largest size. A coupling is the size of eQVzz/h, for the isotope's tabulated quadrupole moment Q (Stone, IAEA, INDC(NDS)-0833, 2021). A site's number counts its element's sites in the structure's order.", "Our tests had no ²H.", "The remaining notes are on the crystal's structure and ground state.", "The gap in r²SCAN+rVV10 is typically 20 to 30% too narrow, by our tests."], "values": {"sites": {"Y": {"Vzz_1e21_V_per_m2": 2.84, "asymmetry": 0.76}, "H1": {"Vzz_1e21_V_per_m2": 2.13, "asymmetry": 0.02, "isotope": "2H", "quadrupole_coupling_size_MHz": 0.147, "highest_NQR_line_MHz": 0.111}, "H2": {"Vzz_1e21_V_per_m2": 2.15, "asymmetry": 0.05, "isotope": "2H", "quadrupole_coupling_size_MHz": 0.149, "highest_NQR_line_MHz": 0.113}, "S1": {"Vzz_1e21_V_per_m2": 15.1, "asymmetry": 0.17, "isotope": "33S", "quadrupole_coupling_size_MHz": 25.4, "highest_NQR_line_MHz": 12.7}, "S2": {"Vzz_1e21_V_per_m2": 15.6, "asymmetry": 0.1, "isotope": "33S", "quadrupole_coupling_size_MHz": 26.1, "highest_NQR_line_MHz": 13.1}, "Cl": {"Vzz_1e21_V_per_m2": -6.8, "asymmetry": 0.11, "Vzz_axis": "at 76° to the line to its nearest atom, an H", "isotope": "35Cl", "quadrupole_coupling_size_MHz": 13.4, "highest_NQR_line_MHz": 6.73}}}, "structure": {"cell": {"a": 7.347, "b": 3.87, "c": 7.928, "beta": 102.98}, "sites": [["Y", "2e", 0.1304, 0.25, 0.2734], ["H", "2e", 0.2758, 0.25, 0.8475], ["H", "2e", 0.6486, 0.25, 0.3737], ["S", "2e", 0.1151, 0.25, 0.902], ["S", "2e", 0.8294, 0.25, 0.4577], ["Cl", "2e", 0.6138, 0.25, 0.7694]], "relaxed_in": "r²SCAN+rVV10", "starting_structure": "a calculated one, made by putting other elements into a structure from the Materials Project or the Crystallography Open Database and relaxing it with the learned potential PET-OMat"}, "ground_state": {"method": "r²SCAN+rVV10", "program": "dft", "energy_above_hull_meV_per_atom": 10, "magnetic_order": "none"}, "notes_on_the_results": {"notes": ["By Löwdin's projections, Cl's p orbital along the axis of Vzz holds 1.91 electrons, and the two across it 1.80 each on average. These counts move charge from anions to cations, so they compare only between sites with like neighbours, and to about 0.03 electron. In our tests an imbalance of under 0.2 electron followed the gradient poorly."]}, "run_times": {"this_property": ["r²SCAN+rVV10 single point with electric field gradients (12 atoms, 180 k-points): 8 s on 16 vCPUs (Intel Xeon).", "r²SCAN+rVV10 single point (12 atoms, 180 k-points): 10 s on 16 vCPUs (AMD EPYC).", "Together these used 4.8 vCPU-minutes."]}}